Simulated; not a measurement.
{"film": "amorphous InGaZnO₄", "defect": "none", "method": "Plane-wave PAW DFT in VASP 6.6.1, with the potentials In_d, Ga_d_GW, Zn, O and H, at 450 eV, in a periodic amorphous cell of about 72 metal atoms, made self-consistent at the one k-point (¼, ¼, ¼). Each run begins with a rough one in PBEsol, which in a charged cell gives a BRMIX warning, as it starts from neutral atoms. Every run is a single point at a structure that r²SCAN relaxed in our DFT code, in a cell that a learned potential had quenched. r²SCAN and LAK are meta-GGAs, and HSE06 is a screened hybrid. A shift is a core electron's binding energy, as XPS sees it, less its element's mean in the perfect cell. An initial-state shift has no hole, and is that of the depth of r²SCAN's 1s level, for the metals too. A shift with the hole comes from the cost in total energy of taking an electron from one atom's O 1s, In 3d, Ga 2p or Zn 2p shell and out of the cell, while the valence electrons relax, without spin, and the atoms and the other core electrons are held. That cost less the 1s level's depth is set against its mean over eight O, or two atoms of that metal, drawn at random from the perfect cell, and the difference is added to the initial-state shift. So a cell's drawn atoms of one element have the same mean shift in every method, and the methods' agreement on the metals is partly by construction. The crystals were relaxed in r²SCAN in VASP, and then run likewise. In, Ga and Zn count as bonded to O within 2.65, 2.35 and 2.5 Å, and to H within 2.45, 2.2 and 2.25, and H to O within 1.3.", "film's_making": "The film is modelled by 8 cubic, periodic and stoichiometric cells of 168 atoms, with no surface and no hydrogen of their own. A learned potential cooled each from a melt, at 10 K/ps from 1,900 to 700 K, at no pressure. r²SCAN relaxed the cells to zero pressure, though a cube keeps a shear stress of about 1 GPa, and aged them: it put a vacancy (neutral, and +2) or a proton at each O, or a hydride beside each metal atom, relaxed, undid that and relaxed again, and kept any form that was over 0.04 eV lower with no O–O or metal–metal bond. A wider search can still find lower ones. A sputtered or ALD film isn't made so, and its structure may differ.", "known_errors": "An initial-state shift can have the wrong sign beside a defect: in our first 450 or so defects, r²SCAN's hole added 0.4 to 1.0 eV at a hydroxyl, and took 0.3 to 1.0 eV from a metal with trapped electrons, 0.2 ± 0.1 from a hydride's metal and 0.1 ± 0.2 from an O beside a vacancy. Beside a charged defect that was alone, with no free carriers, the shifts would be roughly 0.2 eV higher for each positive charge and lower for each negative one, which can be 100% of them, and that isn't added. The few drawn atoms leave the zero of the shifts with a hole unsure by about 0.04 eV, or 8% of a shift of 0.5 eV. In five defects' cells, a cutoff of 600 eV or four k-points moved r²SCAN's shifts by at most 0.01 eV, or 2% of their mean size. Between gases, such shifts were within about 5% of those of PySCF with all electrons, though each metal had only two or three gases. No larger cell was tried, and no second code has repeated a film.", "lab_check": "Against hydroxyls' measured O 1s shifts in eight crystalline hydroxides and oxyhydroxides, r²SCAN's were 14% (0.16 eV) off on average, mostly too small, which passes our bar of 25%. LAK's and HSE06's were 12% off. In amorphous InGaZnO₄, ZnGa₂O₄ and ZnAl₂O₄, seven separations of O 1s from a metal's line, less the same in that metal's own oxide, were 92% (0.23 eV) off in r²SCAN, which misses that bar, though the sources themselves scatter by 0.1 to 0.3 eV. The shifts of metal–metal bonds in GaSe and InSe had the right sign and were 33% too small, but are too few for a test. No shift at a vacancy or a hydride was checked.", "series": "XPS shifts: perfect cells of amorphous InGaZnO₄", "cell": {"name": "cell 5", "atoms": "In24 Ga24 Zn24 O96", "side_Å": 12.84, "film's_density_g/cm³": 5.84}, "atoms": [{"line": "In 3d of atom 17", "neighbours": "O at 2.06, 2.08, 2.10, 2.10 and 2.20 Å; nearest metal Ga at 3.15 Å", "initial-state_shift_in_r²SCAN_eV": -0.15, "shift_with_the_hole_eV": {"r²SCAN": -0.13, "LAK": -0.14, "HSE06": -0.13}}, {"line": "In 3d of atom 18", "neighbours": "O at 2.10, 2.10, 2.12, 2.21, 2.29 and 2.40 Å; nearest metal Ga at 2.90 Å", "initial-state_shift_in_r²SCAN_eV": 0.02, "shift_with_the_hole_eV": {"r²SCAN": 0.0, "LAK": 0.01, "HSE06": 0.0}}, {"line": "Ga 2p of atom 24", "neighbours": "O at 1.89, 1.91, 1.96, 1.98 and 2.13 Å; nearest metal Ga at 3.14 Å", "initial-state_shift_in_r²SCAN_eV": 0.43, "shift_with_the_hole_eV": {"r²SCAN": 0.39, "LAK": 0.43, "HSE06": 0.4}}, {"line": "Ga 2p of atom 29", "neighbours": "O at 1.81, 1.82, 1.85 and 1.87 Å; nearest metal Zn at 2.86 Å", "initial-state_shift_in_r²SCAN_eV": -0.06, "shift_with_the_hole_eV": {"r²SCAN": -0.02, "LAK": -0.06, "HSE06": -0.03}}, {"line": "Zn 2p of atom 51", "neighbours": "O at 1.87, 1.99, 2.06, 2.08 and 2.26 Å; nearest metal Ga at 2.90 Å", "initial-state_shift_in_r²SCAN_eV": -0.27, "shift_with_the_hole_eV": {"r²SCAN": -0.34, "LAK": -0.37, "HSE06": -0.32}}, {"line": "Zn 2p of atom 60", "neighbours": "O at 2.02, 2.07, 2.10, 2.10, 2.22 and 2.36 Å; nearest metal Ga at 2.86 Å", "initial-state_shift_in_r²SCAN_eV": -0.2, "shift_with_the_hole_eV": {"r²SCAN": -0.14, "LAK": -0.1, "HSE06": -0.15}}, {"line": "O 1s of atom 79", "neighbours_(and_how_many_O_each_metal_has)": "Ga at 1.82 Å (4 O), Zn at 2.04 Å (5 O), In at 2.10 Å (5 O)", "initial-state_shift_in_r²SCAN_eV": -0.18, "shift_with_the_hole_eV": {"r²SCAN": -0.19, "LAK": -0.17, "HSE06": -0.18}}, {"line": "O 1s of atom 92", "neighbours_(and_how_many_O_each_metal_has)": "Ga at 1.83 Å (4 O), In at 2.11 Å (6 O), In at 2.18 Å (6 O), In at 2.27 Å (6 O)", "initial-state_shift_in_r²SCAN_eV": 0.2, "shift_with_the_hole_eV": {"r²SCAN": 0.25, "LAK": 0.25, "HSE06": 0.28}}, {"line": "O 1s of atom 100", "neighbours_(and_how_many_O_each_metal_has)": "Ga at 1.93 Å (6 O), Zn at 1.94 Å (5 O), In at 2.07 Å (5 O)", "initial-state_shift_in_r²SCAN_eV": -0.61, "shift_with_the_hole_eV": {"r²SCAN": -0.72, "LAK": -0.74, "HSE06": -0.74}}, {"line": "O 1s of atom 107", "neighbours_(and_how_many_O_each_metal_has)": "Ga at 1.87 Å (4 O), Zn at 1.94 Å (5 O), Zn at 2.07 Å (4 O)", "initial-state_shift_in_r²SCAN_eV": -0.57, "shift_with_the_hole_eV": {"r²SCAN": -0.72, "LAK": -0.75, "HSE06": -0.78}}, {"line": "O 1s of atom 108", "neighbours_(and_how_many_O_each_metal_has)": "Ga at 1.83 Å (4 O), Zn at 2.02 Å (5 O), In at 2.06 Å (5 O)", "initial-state_shift_in_r²SCAN_eV": -0.43, "shift_with_the_hole_eV": {"r²SCAN": -0.46, "LAK": -0.47, "HSE06": -0.47}}, {"line": "O 1s of atom 118", "neighbours_(and_how_many_O_each_metal_has)": "Ga at 1.85 Å (4 O), Ga at 1.89 Å (4 O), Zn at 1.93 Å (4 O)", "initial-state_shift_in_r²SCAN_eV": 0.51, "shift_with_the_hole_eV": {"r²SCAN": 0.67, "LAK": 0.69, "HSE06": 0.7}}, {"line": "O 1s of atom 155", "neighbours_(and_how_many_O_each_metal_has)": "Ga at 1.89 Å (4 O), Ga at 1.90 Å (4 O), In at 2.28 Å (6 O)", "initial-state_shift_in_r²SCAN_eV": 0.25, "shift_with_the_hole_eV": {"r²SCAN": 0.2, "LAK": 0.22, "HSE06": 0.22}}, {"line": "O 1s of atom 162", "neighbours_(and_how_many_O_each_metal_has)": "Ga at 1.81 Å (4 O), Ga at 1.85 Å (4 O), Zn at 2.08 Å (4 O)", "initial-state_shift_in_r²SCAN_eV": 0.6, "shift_with_the_hole_eV": {"r²SCAN": 0.72, "LAK": 0.73, "HSE06": 0.74}}], "initial-state_shifts_of_all_its_atoms_in_r²SCAN_eV": {"In": {"atoms": 24, "standard_deviation": 0.21, "least": -0.41, "most": 0.41, "mean_by_neighbours,_where_three_or_more_have_them": {"the 12 with 5 O": -0.01, "the 11 with 6 O": 0.0}}, "Ga": {"atoms": 24, "standard_deviation": 0.24, "least": -0.46, "most": 0.43, "mean_by_neighbours,_where_three_or_more_have_them": {"the 18 with 4 O": -0.01, "the 5 with 5 O": 0.11}}, "Zn": {"atoms": 24, "standard_deviation": 0.25, "least": -0.52, "most": 0.74, "mean_by_neighbours,_where_three_or_more_have_them": {"the 13 with 4 O": 0.04, "the 10 with 5 O": -0.03}}, "O": {"atoms": 96, "standard_deviation": 0.33, "least": -0.67, "most": 0.68, "mean_by_neighbours,_where_three_or_more_have_them": {"the 6 with Ga2Zn": 0.19, "the 4 with Ga2Zn2": 0.05, "the 3 with GaZn2": -0.45, "the 4 with GaZn3": 0.16, "the 11 with In2Ga": 0.02, "the 4 with In2Ga2": 0.45, "the 6 with In2GaZn": 0.03, "the 3 with In2Zn": -0.19, "the 4 with In2Zn2": -0.07, "the 7 with In3Ga": 0.12, "the 5 with In3Zn": -0.02, "the 4 with InGa2": 0.0, "the 3 with InGa2Zn": 0.24, "the 14 with InGaZn": -0.24, "the 7 with InGaZn2": 0.05, "the 7 with InZn3": -0.13}}}, "mean_binding_energy_of_O_1s_less_a_metal_line's,_less_the_same_in_its_crystalline_oxide_eV": {"In 3d, against In₂O₃": {"r²SCAN": 0.11, "LAK": 0.12, "HSE06": 0.07}, "Ga 2p, against β-Ga₂O₃": {"r²SCAN": -0.18, "LAK": -0.18, "HSE06": -0.19}, "Zn 2p, against ZnO": {"r²SCAN": -0.32, "LAK": -0.31, "HSE06": -0.27}}, "mean_seconds_for_one_hole_on_16_vCPUs,_with_the_last_two_starting_from_r²SCAN's_orbitals": {"the start in PBEsol": 310, "r²SCAN": 518, "LAK": 529, "HSE06": 3066}, "run_times": ["r²SCAN ground state, with core levels and field gradients, in VASP (168 atoms): 502 s on 16 vCPUs (AMD EPYC).", "single points with a core hole in r²SCAN, then LAK, then HSE06, in VASP, 14 runs (168 atoms): 3,030 to 5,461 s each on 16 vCPUs (AMD EPYC, Intel Xeon).", "LAK ground state, with core levels and field gradients, in VASP (168 atoms): 606 s on 16 vCPUs (AMD EPYC).", "HSE06 ground state, with core levels and field gradients, in VASP (168 atoms): 3,865 s on 16 vCPUs (AMD EPYC)."]}